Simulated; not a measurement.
{"formula": "YGe", "space_group": "Cmcm", "property": "phonon-limited electrical resistivity", "method": {"name": "Harmonic phonons and their coupling to the electrons by linear response in r²SCAN, without spin–orbit coupling, and then the Boltzmann equation, whose result our own script scales to the converged plasma energy", "program": "dft", "known_error": "In our tests it gave 0.35 to 1.6 times the measured resistivities of 37 compounds, and typically 0.85 times."}, "notes": ["The mesh of phonons stands for a supercell 12 Å wide. The electrons' smearing of 0.4 eV, with which the phonons were calculated, can hide a weak charge-density wave.", "The resistivity that is given without an axis is the inverse of the conductivity's mean over directions, the mean free path is a mean too, and the plasma energy a root mean square.", "In our tests on 20 superconductors, λ in r²SCAN was typically 1.5 times the value inferred from experiment."], "values": {"resistivity_300K_microohm_cm": 28, "resistivity_by_axis_300K_microohm_cm": {"a": 93, "b": 42, "c": 14}, "resistivity_rise_300K_percent_per_K": 0.36, "resistivity_77K_microohm_cm": 4.4, "resistivity_of_8nm_wire_along_best_of_three_axes_300K_microohm_cm": 20, "current_weighted_mean_free_path_300K_nm": 7.5, "drude_lifetime_300K_fs": 12, "electronic_thermal_conductivity_by_wiedemann_franz_300K_W_per_m_K": 26, "plasma_energy_eV": 3.9, "plasma_energy_by_axis_eV": {"a": 2.0, "b": 3.0, "c": 5.7}, "root_mean_square_fermi_speed_1e6_m_per_s": 0.54, "states_of_both_spins_at_fermi_level_per_eV_per_atom": 0.44, "electron_phonon_coupling_lambda": 0.32, "transport_electron_phonon_coupling": 0.37, "phonon_energy_below_which_half_of_the_transport_coupling_lies_meV": 18, "phonon_energy_below_which_half_of_the_resistivity_at_77K_lies_meV": 16}, "measured": ["Measured: resistivity 79 μΩ cm (298 K)."], "structure": {"cell": {"a": 4.286, "b": 10.729, "c": 3.955}, "sites": [["Y", "4c", 0, 0.1384, 0.25], ["Ge", "4c", 0, 0.4152, 0.25]], "relaxed_in": "r²SCAN", "starting_structure": "a calculated one from the Materials Project"}, "ground_state": {"method": "r²SCAN", "program": "dft", "energy_above_hull_meV_per_atom": 0, "magnetic_order": "none"}, "notes_on_the_results": {"notes": ["In μΩ cm, the resistivity is 1207 times the transport coupling, λ_tr, over the square of the plasma energy in eV, times 0.96 for how fully 300 K excites the phonons, and times 0.98 for the rest: the current favours the states that scatter least, and the bands change within kT of the Fermi level. The rise with temperature and the value at 77 K are by Ziman's formula, which at 77 K lay 10 to 80% above the full Boltzmann equation in our tests.", "The wire is a square one along c, the best of three directions at right angles, whose walls scatter every electron diffusely. Wires in other directions may differ: in our two tests on cubic metals, they gave up to 7% more in NiAl, and about twice as much in ReO₃.", "The mean free path isn't scaled to the converged plasma energy, and its convergence with the mesh for the Fermi surface wasn't checked. With an eighth of the points on the mesh for the Fermi surface, the resistivity comes out within 1%, and changes by up to 2% along single directions, and the wire's differs by 1%. The full mesh's density of states is within 3% of the converged one. The phonons' own mesh wasn't refined. The phonons were calculated directly at none of the wavevectors that would double the primitive cell, so an instability there could be missed."]}, "run_times": {"this_property": ["r²SCAN single point (4 atoms, 120 k-points): 5 s on 4 vCPUs (AMD EPYC).", "r²SCAN relaxation (4 atoms, 400 k-points, 3 steps): 9 s on 4 vCPUs (AMD EPYC).", "r²SCAN relaxation (4 atoms, 2,304 k-points, 4 steps): 21 s on 16 vCPUs (Intel Xeon).", "r²SCAN DFPT electron–phonon coupling with its ground state, Boltzmann resistivity and Eliashberg equations (4 atoms, 9×9×9 k-mesh, 3×3×3 q-mesh, 22×22×22 fine k- and q-mesh): 28 min on 60 vCPUs (Intel Xeon).", "Together these used 28 vCPU-hours."]}}